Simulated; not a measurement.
{"material": "amorphous Hf₃₉Zr₃₆La₂₅ oxynitride with 40% N", "nominal_atomic_percent": {"Hf": 15.22, "La": 9.76, "N": 24.39, "O": 36.59, "Zr": 14.05}, "how_its_cells_were_made": "The learned potential PET-MAD-S 1.6 cooled 6 melts of about 101 atoms (starting temperature 4300 to 4500 K) at 95 to 99 K/ps, with its pressure corrected to DFT's, to 45% of their starting temperature, and then to 300 K in a few ps. VASP, in r²SCAN+rVV10 without spin, then relaxed each glass's atoms and volume at 0 K. Springs kept the hot anions from pairing. So fast a quench leaves more disorder than a real glass has, and the composition may really crystallise or unmix.", "cell": "Number 3 of 6. One cell's values scatter about the glass's.", "atoms_in_the_cell": {"Hf": 15, "La": 10, "N": 24, "O": 37, "Zr": 14}, "structure": {"method": "A learned potential's quench, last relaxed in r²SCAN+rVV10 by our DFT code.", "cubic_cell_side_angstrom": 11.213, "positions_angstrom": {"Hf": [[10.86, 11.16, 1.91], [2.06, 2.39, 8.82], [9.71, 11.03, 4.86], [0.56, 5.14, 3.03], [9.53, 0.73, 8.95], [10.02, 8.75, 9.4], [1.01, 11.16, 7.14], [1.19, 8.46, 4.57], [8.9, 3.29, 3.32], [1.76, 8.08, 8.39], [5.11, 4.66, 7.42], [1.53, 10.99, 10.26], [1.4, 8.67, 0.95], [2.39, 2.54, 0.78], [7.29, 1.99, 1.03]], "La": [[2.64, 0.59, 3.82], [7.17, 8.97, 6.39], [7.74, 9.56, 0.61], [10.3, 6.59, 6.37], [4.47, 8.14, 10.35], [10.2, 2.98, 6.43], [4.58, 3.93, 3.14], [6.7, 1.49, 5.82], [7.53, 6.5, 8.94], [5.18, 1.18, 9.12]], "N": [[2.98, 7.56, 4.05], [10.4, 9.13, 5.19], [1.95, 3.93, 10.49], [7.05, 3.37, 2.61], [3.05, 1.39, 10.41], [2.88, 0.21, 8.08], [0.31, 1.3, 9.14], [8.91, 7.57, 10.65], [10.15, 4.49, 10.34], [0.74, 1.45, 0.95], [6.0, 8.01, 1.13], [0.48, 9.73, 8.51], [5.74, 6.29, 3.51], [11.1, 9.91, 0.14], [2.27, 4.38, 2.09], [7.39, 4.96, 11.07], [5.56, 2.26, 0.04], [11.15, 6.94, 3.82], [6.25, 3.5, 8.68], [6.04, 6.49, 6.66], [8.49, 2.04, 7.81], [10.24, 4.26, 2.01], [8.78, 1.91, 10.59], [0.6, 6.6, 0.84]], "O": [[9.0, 4.97, 7.8], [1.54, 7.48, 6.4], [0.9, 4.17, 7.77], [2.31, 9.0, 10.19], [3.71, 8.46, 7.66], [4.68, 5.28, 0.94], [5.91, 10.85, 7.39], [0.1, 0.56, 3.81], [8.63, 10.23, 9.5], [7.73, 10.73, 5.12], [5.35, 10.36, 10.56], [2.63, 10.51, 0.83], [8.29, 7.31, 5.01], [3.07, 2.84, 4.48], [3.61, 3.18, 7.69], [3.5, 5.3, 6.18], [1.32, 1.94, 6.55], [11.19, 7.04, 8.68], [5.12, 5.89, 9.24], [2.08, 10.19, 5.64], [9.37, 1.63, 1.94], [8.57, 6.82, 2.14], [0.98, 9.54, 2.73], [5.03, 8.89, 5.23], [5.95, 3.89, 5.63], [3.77, 1.78, 2.09], [8.87, 4.62, 4.87], [0.59, 4.36, 4.92], [10.24, 0.4, 6.73], [3.25, 7.65, 1.19], [4.48, 0.64, 5.32], [8.92, 1.88, 4.78], [8.89, 8.04, 7.8], [2.37, 6.51, 9.65], [4.37, 10.22, 2.7], [9.26, 10.0, 2.67], [6.65, 0.22, 1.56]], "Zr": [[5.59, 4.26, 10.58], [10.43, 2.79, 0.41], [2.56, 5.7, 0.58], [3.9, 7.27, 5.89], [4.57, 8.25, 2.94], [8.31, 3.51, 9.2], [4.55, 0.16, 0.97], [6.66, 6.2, 1.62], [2.24, 3.7, 5.99], [4.05, 10.45, 6.65], [6.98, 5.63, 5.03], [0.66, 5.2, 9.42], [9.76, 6.02, 0.54], [9.49, 8.09, 3.58]]}}, "density": {"method": "The volume that VASP's r²SCAN+rVV10 gave after the learned potential's quench.", "known_error": "It was 4% from the measured density (root mean square) in 45 oxide glasses and dense films.", "g_per_cm3": 7.39}, "thermal_conductivity": {"method": "Calculated by the harmonic theory of Allen and Feldman, in r²SCAN+rVV10 without spin, by our plane-wave PAW DFT code. That relaxed the cell's atoms again at its volume, to 0.003 eV/Å, and found its force constants by perturbation theory, at 500 eV and Γ. They were interpolated to 4×4×4 wavevectors, with the long-ranged forces of the Born charges. A mode's diffusivity sums its couplings to the others by the heat flux, and we gave that sum's delta function a Gaussian's standard deviation of 1 meV, which is four spacings of the lower half of the modes. The modes have Bose–Einstein statistics, and the structure is frozen at every temperature. Anharmonicity, the long free paths of sound waves, any electrons' heat and a film's interfaces are left out.", "known_error": "It usually reads low, and it failed its check on films. For about 55 bulk oxide glasses at room temperature, it gave a median 0.8 of the measured value, and 0.65 to 1.1 for eight in ten. About a quarter of those were measured as diffusivities, which we multiplied by our own heat capacities. For 19 oxide and nitride films the median was 0.8 too, but that range was 0.5 to 1.6, and it predicted the changes between one laboratory's films no better than assuming none. In–Zn and In–Ga–Zn oxides read 0.45 to 0.75, and no oxide of Hf or Zr could be checked. Other temperatures are nearly unchecked, and the cold values can be much lower still, as Si₃N₄'s was at 100 K.", "at_300_k_w_per_m_k": 0.792, "along_x_y_and_z_at_300_k_w_per_m_k": [0.773, 0.83, 0.773], "by_temperature_w_per_m_k": {"100 K": 0.414, "150 K": 0.559, "200 K": 0.665, "250 K": 0.74, "300 K": 0.792, "400 K": 0.856, "500 K": 0.89, "600 K": 0.911}}, "dielectric_response": {"method": "Perturbation theory in r²SCAN+rVV10 by our DFT code, on a shifted 2×2×2 mesh, with the ions' part from the harmonic modes at Γ. One soft mode can dominate that part in a cell.", "known_error": "These weren't themselves checked against measurements. In 356 oxide cells both constants were a median 2% above those of a method in VASP, whose static constant erred by about 25% against measured oxides. That one was 1.6 to 1.8 times too high for five of nine films with much La or Zr, and only 0.4 to 0.6 of the four highest measured constants, those of Nb₂O₅, SrTa₂O₆, LaLuO₃ and a bismuth borate.", "electronic_dielectric_constant": 5.7, "static_dielectric_constant": 29.7, "mean_born_charges_e": {"Hf": 4.75, "La": 4.36, "N": -3.29, "O": -2.77, "Zr": 4.76}}, "run_times": ["r²SCAN+rVV10 relaxation, perturbation theory with a field and Allen–Feldman sums in our DFT code (100 atoms): 769 s on 16 vCPUs (AMD EPYC)."]}